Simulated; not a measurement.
{"formula": "Y2AlVO6", "space_group": "P2_1/c", "property": "orbital make-up of the electronic states", "method": {"name": "r²SCAN+U (U = 1 eV on V), with Löwdin's projections of the states", "program": "our DFT code", "known_error": "In our tests on eleven compounds of Cr to Ni, VASP's U, which acts on other orbitals than our DFT code's, gave the d states 1 to 9 points more of the valence edge, in one made the lowest empty state another band's, and moved the d states' centre up by up to 0.4 eV and the anion's p down by up to 0.6 in the five where those were compared, while another choice of orbitals often changes a share by 10 to 60% of itself."}, "notes": ["Our DFT code projects the states on free atoms' orbitals, made orthogonal by Löwdin's method, and our own script averages over energy, so counts and shares are approximate.", "A shell's centre is the mean energy of the middle 80% of its filled states, over all its element's atoms, and its marks are the means around their 10% and 90% points. Its count includes its share of the bonds, so a formally empty shell has one too.", "What a shell has below the lowest energy that is counted, as in the 2s bands of N, O and F, is left out, so its count can be short.", "Energies are from the valence-band top, and states are counted down to −12 eV. A shell may have gaps between its marks, so its centre is a mean and needn't be a level. Weight in a distant band can pull a mark far out, and the centre too.", "The U lowers the filled states of the shell that it acts on and raises the empty ones, so these figures depend on its size.", "The shares of the highest filled and the lowest empty state are means over any states that are degenerate with them. Those within 0.3 eV can differ, since a flatter band nearby can outweigh that state.", "The rest of the states lies in shells that aren't named, such as most elements' outer s, or in no orbital, as between the atoms. Most metals' empty p shells aren't projected on, so their neighbours' counts and shares take in part of that weight.", "The d shell of Y is wide enough to take in part of the neighbours' states, so its weight in the filled states can be too high.", "The remaining notes are on the crystal's structure and ground state.", "In our tests on oxides, the gap in r²SCAN with a U missed measured ones by 0.5 eV on average, and was about as often too wide as too narrow.", "r²SCAN+U can choose the wrong magnetic order, or give one to a crystal that really has none."], "caution": "The crystal's structure or ground state is in some doubt; see the notes after the results.", "structure": {"cell": {"a": 5.244, "b": 5.482, "c": 9.107, "beta": 124.97}, "sites": [["Y", "4e", 0.2314, 0.0631, 0.749], ["Al", "2a", 0, 0, 0], ["V", "2d", 0.5, 0, 0.5], ["O", "4e", 0.1319, 0.211, 0.4459], ["O", "4e", 0.2475, 0.6963, 0.4502], ["O", "4e", 0.3438, 0.0309, 0.2441]], "relaxed_in": "r²SCAN+U (U = 1 eV on V)", "starting_structure": "a calculated one from the Alexandria database"}, "values": {"filled_shells": {"Y 4d": {"electrons_per_atom": 1.2, "centre_eV": -4.59, "lower_mark_eV": -6.4, "upper_mark_eV": -2.8}, "Al 3p": {"electrons_per_atom": 0.6, "centre_eV": -5.64, "lower_mark_eV": -6.4, "upper_mark_eV": -3.9}, "V 3d": {"electrons_per_atom": 3.1, "centre_eV": -2.45, "lower_mark_eV": -5.8, "upper_mark_eV": -0.1}, "O 2p": {"electrons_per_atom": 5.0, "centre_eV": -4.08, "lower_mark_eV": -6.2, "upper_mark_eV": -2.5}}, "shares_within_0.3_eV_of_the_valence_band_top_percent": {"V 3d": 73, "O 2p": 23, "Y 4d": 2, "the rest": 2}, "shares_within_0.3_eV_of_the_conduction_band_bottom_percent": {"V 3d": 84, "O 2p": 11, "Y 4d": 3, "the rest": 1}, "shares_of_the_highest_filled_state_percent": {"V 3d": 69, "O 2p": 28, "Y 4d": 2, "the rest": 1}, "shares_of_the_lowest_empty_state_percent": {"V 3d": 86, "O 2p": 9, "Y 4d": 3, "Al 3p": 1, "the rest": 1}}, "ground_state": {"method": "r²SCAN+U", "program": "our DFT code", "energy_above_hull_meV_per_atom": 6, "magnetic_order": "antiferromagnetic", "kind_of_order_is_decided_in_this_method": false}, "notes_on_the_results": {"notes": ["The remaining notes are on the crystal's structure and ground state.", "The magnetic order is undecided, since the lowest states are too close to rank with confidence.", "The gap depends on the order: in r²SCAN+U and on the same k-points, another state, with a net moment of 2.0 μB per formula unit, has a gap that is 0.19 eV narrower.", "The electrons with a U may settle in several states, and this is the lowest that a search found in this cell."]}, "run_times": {"this_property": ["Our DFT code, r²SCAN+U single point with density of states (40 atoms, 60 k-points, 440-point k-mesh for the density of states, spin-polarised): 5.6 min on 16 vCPUs (AMD EPYC)."]}}